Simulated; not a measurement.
{"formula": "NbRh3", "space_group": "Pm-3m", "property": "stiffness", "units": {"bulk modulus": "GPa", "isotropic shear modulus": "GPa", "isotropic Young's modulus": "GPa", "elastic constant C₁₁": "GPa", "elastic constant C₁₂": "GPa", "elastic constant C₁₃": "GPa", "elastic constant C₃₃": "GPa", "elastic constant C₄₄": "GPa", "elastic constant C₆₆": "GPa"}, "notes": ["The starting structure is a measured one from the Crystallography Open Database, with 4 atoms in the primitive cell.", "A method without structure_from relaxed the crystal itself. Its time sums all of its runs on this crystal, with any search of magnetic orders. A method with structure_from starts from that ground state, whose runs its time leaves out, and so does one with relaxed_again_from, which then relaxes the crystal by its own method. Runs on elements and free atoms, which many crystals share, are mostly left out too. Machines differ, so like runs' times can differ severalfold. K-points are counted before symmetry."], "notes_on_several_methods": [{"methods": ["B3LYP", "PBE0", "r²SCAN0", "r²SCANh"], "note": "With unscreened exchange a metal's shear constants may be further off."}], "caution": "Some of these results are doubtful; see the notes after them.", "calculated": {"the local density approximation": [{"method": "LDA", "program": "our DFT code", "structure_from": "LDA", "calculation": "small strains", "values": {"bulk modulus": 302, "isotropic shear modulus": 173, "isotropic Young's modulus": 436, "isotropic Poisson's ratio": 0.259, "elastic constant C₁₁": 474, "elastic constant C₁₂": 216, "elastic constant C₁₃": 216, "elastic constant C₃₃": 474, "elastic constant C₄₄": 211, "elastic constant C₆₆": 211}, "vCPU_hours": 0.089, "longest_run": "Our DFT code, LDA relaxation in a fixed cell for the elastic constants (4 atoms, 19×19×19 k-mesh, 1 step): 11 s on 16 vCPUs (Intel Xeon)"}], "GGAs": [{"method": "AM05", "program": "VASP 6.6.1", "structure_from": "AM05", "calculation": "small strains", "values": {"bulk modulus": 284, "isotropic shear modulus": 169, "isotropic Young's modulus": 422, "isotropic Poisson's ratio": 0.252, "elastic constant C₁₁": 450, "elastic constant C₁₂": 201, "elastic constant C₁₃": 201, "elastic constant C₃₃": 450, "elastic constant C₄₄": 206, "elastic constant C₆₆": 206}}, {"method": "BLYP", "program": "our DFT code", "structure_from": "BLYP", "calculation": "small strains", "values": {"bulk modulus": 220, "isotropic shear modulus": 123, "isotropic Young's modulus": 312, "isotropic Poisson's ratio": 0.263, "elastic constant C₁₁": 346, "elastic constant C₁₂": 156, "elastic constant C₁₃": 156, "elastic constant C₃₃": 346, "elastic constant C₄₄": 147, "elastic constant C₆₆": 147}, "vCPU_hours": 0.12, "longest_run": "Our DFT code, BLYP relaxation in a fixed cell for the elastic constants (4 atoms, 19×19×19 k-mesh, 1 step): 21 s on 16 vCPUs (AMD EPYC)"}, {"method": "PBE", "program": "our DFT code", "structure_from": "PBE", "calculation": "small strains", "values": {"bulk modulus": 253, "isotropic shear modulus": 149, "isotropic Young's modulus": 374, "isotropic Poisson's ratio": 0.254, "elastic constant C₁₁": 401, "elastic constant C₁₂": 179, "elastic constant C₁₃": 179, "elastic constant C₃₃": 401, "elastic constant C₄₄": 182, "elastic constant C₆₆": 182}, "vCPU_hours": 0.071, "longest_run": "Our DFT code, PBE relaxation in a fixed cell for the elastic constants (4 atoms, 19×19×19 k-mesh, 1 step): 10 s on 16 vCPUs (Intel Xeon)"}, {"method": "PBEsol", "program": "our DFT code", "structure_from": "PBEsol", "calculation": "small strains", "values": {"bulk modulus": 283, "isotropic shear modulus": 166, "isotropic Young's modulus": 417, "isotropic Poisson's ratio": 0.255, "elastic constant C₁₁": 448, "elastic constant C₁₂": 201, "elastic constant C₁₃": 201, "elastic constant C₃₃": 448, "elastic constant C₄₄": 203, "elastic constant C₆₆": 203}, "vCPU_hours": 0.16, "longest_run": "Our DFT code, PBEsol relaxation in a fixed cell for the elastic constants (4 atoms, 19×19×19 k-mesh, 1 step): 18 s on 16 vCPUs (Intel Xeon)"}, {"method": "revPBE", "program": "our DFT code", "structure_from": "revPBE", "calculation": "small strains", "values": {"bulk modulus": 242, "isotropic shear modulus": 144, "isotropic Young's modulus": 360, "isotropic Poisson's ratio": 0.252, "elastic constant C₁₁": 385, "elastic constant C₁₂": 170, "elastic constant C₁₃": 170, "elastic constant C₃₃": 385, "elastic constant C₄₄": 175, "elastic constant C₆₆": 175}, "vCPU_hours": 0.08, "longest_run": "Our DFT code, revPBE relaxation in a fixed cell for the elastic constants (4 atoms, 19×19×19 k-mesh, 1 step): 10 s on 16 vCPUs (AMD EPYC)"}, {"method": "RPBE", "program": "our DFT code", "structure_from": "RPBE", "calculation": "small strains", "values": {"bulk modulus": 238, "isotropic shear modulus": 142, "isotropic Young's modulus": 355, "isotropic Poisson's ratio": 0.251, "elastic constant C₁₁": 379, "elastic constant C₁₂": 167, "elastic constant C₁₃": 167, "elastic constant C₃₃": 379, "elastic constant C₄₄": 173, "elastic constant C₆₆": 173}, "vCPU_hours": 0.058, "longest_run": "Our DFT code, RPBE relaxation in a fixed cell for the elastic constants (4 atoms, 19×19×19 k-mesh, 1 step): 7 s on 16 vCPUs (AMD EPYC)"}], "GGAs with dispersion forces": [{"method": "BEEF-vdW", "program": "VASP 6.6.1", "structure_from": "BEEF-vdW", "calculation": "small strains", "values": {"bulk modulus": 238, "isotropic shear modulus": 142, "isotropic Young's modulus": 354, "isotropic Poisson's ratio": 0.252, "elastic constant C₁₁": 377, "elastic constant C₁₂": 169, "elastic constant C₁₃": 169, "elastic constant C₃₃": 377, "elastic constant C₄₄": 174, "elastic constant C₆₆": 174}}, {"method": "optB86b-vdW", "program": "VASP 6.6.1", "structure_from": "optB86b-vdW", "calculation": "small strains", "values": {"bulk modulus": 269, "isotropic shear modulus": 156, "isotropic Young's modulus": 393, "isotropic Poisson's ratio": 0.256, "elastic constant C₁₁": 424, "elastic constant C₁₂": 191, "elastic constant C₁₃": 191, "elastic constant C₃₃": 424, "elastic constant C₄₄": 191, "elastic constant C₆₆": 191}}, {"method": "optB88-vdW", "program": "VASP 6.6.1", "structure_from": "optB88-vdW", "calculation": "small strains", "values": {"bulk modulus": 255, "isotropic shear modulus": 146, "isotropic Young's modulus": 367, "isotropic Poisson's ratio": 0.26, "elastic constant C₁₁": 401, "elastic constant C₁₂": 182, "elastic constant C₁₃": 182, "elastic constant C₃₃": 401, "elastic constant C₄₄": 176, "elastic constant C₆₆": 176}}, {"method": "PBE+D3", "program": "our DFT code", "structure_from": "PBE+D3", "calculation": "small strains", "values": {"bulk modulus": 275, "isotropic shear modulus": 164, "isotropic Young's modulus": 411, "isotropic Poisson's ratio": 0.251, "elastic constant C₁₁": 436, "elastic constant C₁₂": 194, "elastic constant C₁₃": 194, "elastic constant C₃₃": 436, "elastic constant C₄₄": 202, "elastic constant C₆₆": 202}, "vCPU_hours": 0.071, "longest_run": "Our DFT code, PBE+D3 relaxation in a fixed cell for the elastic constants (4 atoms, 19×19×19 k-mesh, 1 step): 10 s on 16 vCPUs (Intel Xeon)"}, {"method": "rev-vdW-DF2", "program": "VASP 6.6.1", "structure_from": "rev-vdW-DF2", "calculation": "small strains", "values": {"bulk modulus": 266, "isotropic shear modulus": 155, "isotropic Young's modulus": 390, "isotropic Poisson's ratio": 0.256, "elastic constant C₁₁": 420, "elastic constant C₁₂": 189, "elastic constant C₁₃": 189, "elastic constant C₃₃": 420, "elastic constant C₄₄": 189, "elastic constant C₆₆": 189}}, {"method": "revPBE+D3", "program": "our DFT code", "structure_from": "revPBE+D3", "calculation": "small strains", "values": {"bulk modulus": 284, "isotropic shear modulus": 173, "isotropic Young's modulus": 432, "isotropic Poisson's ratio": 0.247, "elastic constant C₁₁": 452, "elastic constant C₁₂": 200, "elastic constant C₁₃": 200, "elastic constant C₃₃": 452, "elastic constant C₄₄": 214, "elastic constant C₆₆": 214}, "vCPU_hours": 0.084, "longest_run": "Our DFT code, revPBE+D3 relaxation in a fixed cell for the elastic constants (4 atoms, 19×19×19 k-mesh, 1 step): 11 s on 16 vCPUs (Intel Xeon)"}, {"method": "rVV10", "program": "VASP 6.6.1", "structure_from": "rVV10", "calculation": "small strains", "values": {"bulk modulus": 241, "isotropic shear modulus": 141, "isotropic Young's modulus": 355, "isotropic Poisson's ratio": 0.255, "elastic constant C₁₁": 380, "elastic constant C₁₂": 172, "elastic constant C₁₃": 172, "elastic constant C₃₃": 380, "elastic constant C₄₄": 174, "elastic constant C₆₆": 174}}, {"method": "vdW-DF-cx", "program": "VASP 6.6.1", "structure_from": "vdW-DF-cx", "calculation": "small strains", "values": {"bulk modulus": 279, "isotropic shear modulus": 163, "isotropic Young's modulus": 410, "isotropic Poisson's ratio": 0.256, "elastic constant C₁₁": 440, "elastic constant C₁₂": 199, "elastic constant C₁₃": 199, "elastic constant C₃₃": 440, "elastic constant C₄₄": 200, "elastic constant C₆₆": 200}}, {"method": "vdW-DF2", "program": "VASP 6.6.1", "structure_from": "vdW-DF2", "calculation": "small strains", "values": {"bulk modulus": 202, "isotropic shear modulus": 116, "isotropic Young's modulus": 291, "isotropic Poisson's ratio": 0.26, "elastic constant C₁₁": 318, "elastic constant C₁₂": 144, "elastic constant C₁₃": 144, "elastic constant C₃₃": 318, "elastic constant C₄₄": 140, "elastic constant C₆₆": 140}}, {"method": "vdW-DF3-opt2", "program": "VASP 6.6.1", "structure_from": "vdW-DF3-opt2", "calculation": "small strains", "values": {"bulk modulus": 269, "isotropic shear modulus": 157, "isotropic Young's modulus": 393, "isotropic Poisson's ratio": 0.256, "elastic constant C₁₁": 424, "elastic constant C₁₂": 191, "elastic constant C₁₃": 191, "elastic constant C₃₃": 424, "elastic constant C₄₄": 191, "elastic constant C₆₆": 191}}], "meta-GGAs": [{"method": "LAK", "program": "VASP 6.6.1", "structure_from": "LAK", "calculation": "small strains", "values": {"bulk modulus": 233, "isotropic shear modulus": 138, "isotropic Young's modulus": 346, "isotropic Poisson's ratio": 0.252, "elastic constant C₁₁": 369, "elastic constant C₁₂": 165, "elastic constant C₁₃": 165, "elastic constant C₃₃": 369, "elastic constant C₄₄": 170, "elastic constant C₆₆": 170}}, {"method": "MS2", "program": "VASP 6.6.1", "structure_from": "MS2", "calculation": "small strains", "values": {"bulk modulus": 283, "isotropic shear modulus": 169, "isotropic Young's modulus": 422, "isotropic Poisson's ratio": 0.252, "elastic constant C₁₁": 451, "elastic constant C₁₂": 199, "elastic constant C₁₃": 199, "elastic constant C₃₃": 451, "elastic constant C₄₄": 205, "elastic constant C₆₆": 205}}, {"method": "OFR2", "program": "VASP 6.6.1", "structure_from": "OFR2", "calculation": "small strains", "values": {"bulk modulus": 279, "isotropic shear modulus": 161, "isotropic Young's modulus": 405, "isotropic Poisson's ratio": 0.258, "elastic constant C₁₁": 439, "elastic constant C₁₂": 199, "elastic constant C₁₃": 199, "elastic constant C₃₃": 439, "elastic constant C₄₄": 196, "elastic constant C₆₆": 196}}, {"method": "revTPSS", "program": "VASP 6.6.1", "structure_from": "revTPSS", "calculation": "small strains", "values": {"bulk modulus": 284, "isotropic shear modulus": 168, "isotropic Young's modulus": 421, "isotropic Poisson's ratio": 0.253, "elastic constant C₁₁": 448, "elastic constant C₁₂": 202, "elastic constant C₁₃": 202, "elastic constant C₃₃": 448, "elastic constant C₄₄": 207, "elastic constant C₆₆": 207}}, {"method": "r²SCAN", "program": "our DFT code", "structure_from": "r²SCAN", "calculation": "small strains", "values": {"bulk modulus": 274, "isotropic shear modulus": 159, "isotropic Young's modulus": 399, "isotropic Poisson's ratio": 0.257, "elastic constant C₁₁": 432, "elastic constant C₁₂": 196, "elastic constant C₁₃": 196, "elastic constant C₃₃": 432, "elastic constant C₄₄": 194, "elastic constant C₆₆": 194}, "vCPU_hours": 0.12, "longest_run": "Our DFT code, r²SCAN relaxation in a fixed cell for the elastic constants (4 atoms, 19×19×19 k-mesh, 1 step): 13 s on 16 vCPUs (AMD EPYC)"}, {"method": "r²SCAN", "program": "VASP 6.6.1", "structure_from": "r²SCAN", "calculation": "small strains", "values": {"bulk modulus": 273, "isotropic shear modulus": 158, "isotropic Young's modulus": 398, "isotropic Poisson's ratio": 0.257, "elastic constant C₁₁": 431, "elastic constant C₁₂": 194, "elastic constant C₁₃": 194, "elastic constant C₃₃": 431, "elastic constant C₄₄": 192, "elastic constant C₆₆": 192}}, {"method": "r²SCAN+D3", "program": "our DFT code", "structure_from": "r²SCAN+D3", "calculation": "small strains", "values": {"bulk modulus": 285, "isotropic shear modulus": 166, "isotropic Young's modulus": 416, "isotropic Poisson's ratio": 0.256, "elastic constant C₁₁": 448, "elastic constant C₁₂": 203, "elastic constant C₁₃": 203, "elastic constant C₃₃": 448, "elastic constant C₄₄": 203, "elastic constant C₆₆": 203}, "vCPU_hours": 0.13, "longest_run": "Our DFT code, r²SCAN+D3 relaxation in a fixed cell for the elastic constants (4 atoms, 19×19×19 k-mesh, 1 step): 19 s on 16 vCPUs (AMD EPYC)"}, {"method": "r²SCAN+D4", "program": "our DFT code", "structure_from": "r²SCAN+D4", "calculation": "small strains", "values": {"bulk modulus": 281, "isotropic shear modulus": 163, "isotropic Young's modulus": 410, "isotropic Poisson's ratio": 0.257, "elastic constant C₁₁": 442, "elastic constant C₁₂": 201, "elastic constant C₁₃": 201, "elastic constant C₃₃": 442, "elastic constant C₄₄": 199, "elastic constant C₆₆": 199}, "vCPU_hours": 0.18, "longest_run": "Our DFT code, r²SCAN+D4 relaxation in a fixed cell for the elastic constants (4 atoms, 19×19×19 k-mesh, 1 step): 19 s on 16 vCPUs (AMD EPYC)"}, {"method": "r²SCAN+rVV10", "program": "our DFT code", "structure_from": "r²SCAN+rVV10", "calculation": "small strains", "values": {"bulk modulus": 283, "isotropic shear modulus": 164, "isotropic Young's modulus": 413, "isotropic Poisson's ratio": 0.257, "elastic constant C₁₁": 445, "elastic constant C₁₂": 202, "elastic constant C₁₃": 202, "elastic constant C₃₃": 445, "elastic constant C₄₄": 201, "elastic constant C₆₆": 201}, "vCPU_hours": 0.12, "longest_run": "Our DFT code, r²SCAN+rVV10 relaxation in a fixed cell for the elastic constants (4 atoms, 19×19×19 k-mesh, 1 step): 16 s on 16 vCPUs (AMD EPYC)"}, {"method": "SCAN", "program": "VASP 6.6.1", "structure_from": "SCAN", "calculation": "small strains", "values": {"bulk modulus": 282, "isotropic shear modulus": 167, "isotropic Young's modulus": 419, "isotropic Poisson's ratio": 0.252, "elastic constant C₁₁": 450, "elastic constant C₁₂": 198, "elastic constant C₁₃": 198, "elastic constant C₃₃": 450, "elastic constant C₄₄": 202, "elastic constant C₆₆": 202}}], "hybrid functionals": [{"method": "B3LYP", "program": "our DFT code", "structure_from": "B3LYP", "calculation": "small strains in a hybrid", "notes": ["Our DFT code strained the relaxed crystal in B3LYP. Its stresses are corrected for a coarse k-mesh by runs of r²SCAN."], "caution": "Some of these results are doubtful; see the notes after them.", "values": {"bulk modulus": 253, "isotropic shear modulus": 147, "isotropic Young's modulus": 369, "isotropic Poisson's ratio": 0.257, "elastic constant C₁₁": 409, "elastic constant C₁₂": 176, "elastic constant C₁₃": 176, "elastic constant C₃₃": 409, "elastic constant C₄₄": 171, "elastic constant C₆₆": 171}, "vCPU_hours": 1.4, "longest_run": "Our DFT code, B3LYP single point for the elastic constants (4 atoms, 686 k-points): 80 s on 16 vCPUs (Intel Xeon)", "notes_on_the_results": {"notes": ["With 686 k-points on the coarse mesh in place of 500, the bulk and shear moduli are 253 and 148 GPa, and single strains' stiffnesses move by up to 2%."]}}, {"method": "HSE06", "program": "our DFT code", "structure_from": "HSE06", "calculation": "small strains in HSE06", "notes": ["Our DFT code strained the relaxed crystal in HSE06. Its stresses are corrected for a coarse k-mesh by runs of r²SCAN."], "caution": "Some of these results are doubtful; see the notes after them.", "values": {"bulk modulus": 288, "isotropic shear modulus": 173, "isotropic Young's modulus": 432, "isotropic Poisson's ratio": 0.25, "elastic constant C₁₁": 466, "elastic constant C₁₂": 199, "elastic constant C₁₃": 199, "elastic constant C₃₃": 466, "elastic constant C₄₄": 205, "elastic constant C₆₆": 205}, "vCPU_hours": 1.4, "longest_run": "Our DFT code, HSE06 single point for the elastic constants (4 atoms, 686 k-points): 1.8 min on 16 vCPUs (AMD EPYC)", "notes_on_the_results": {"notes": ["With 686 k-points on the coarse mesh in place of 500, the bulk and shear moduli are 288 and 173 GPa, and single strains' stiffnesses move by up to 1%."]}}, {"method": "HSE06+D3", "program": "our DFT code", "structure_from": "HSE06+D3", "calculation": "small strains in HSE06", "notes": ["Our DFT code strained the relaxed crystal in HSE06+D3. Its stresses are corrected for a coarse k-mesh by runs of r²SCAN+rVV10."], "caution": "Some of these results are doubtful; see the notes after them.", "values": {"bulk modulus": 319, "isotropic shear modulus": 194, "isotropic Young's modulus": 484, "isotropic Poisson's ratio": 0.247, "elastic constant C₁₁": 515, "elastic constant C₁₂": 221, "elastic constant C₁₃": 221, "elastic constant C₃₃": 515, "elastic constant C₄₄": 234, "elastic constant C₆₆": 234}, "vCPU_hours": 1.5, "longest_run": "Our DFT code, HSE06+D3 relaxation in a fixed cell for the elastic constants (4 atoms, 500 k-points, 1 step): 1.9 min on 16 vCPUs (AMD EPYC)", "notes_on_the_results": {"notes": ["With 686 k-points on the coarse mesh in place of 500, the bulk and shear moduli are 319 and 195 GPa, and single strains' stiffnesses move by up to 1%."]}}, {"method": "HSEsol", "program": "our DFT code", "structure_from": "HSEsol", "calculation": "small strains in a hybrid", "notes": ["Our DFT code strained the relaxed crystal in HSEsol. Its stresses are corrected for a coarse k-mesh by runs of r²SCAN."], "caution": "Some of these results are doubtful; see the notes after them.", "values": {"bulk modulus": 309, "isotropic shear modulus": 184, "isotropic Young's modulus": 460, "isotropic Poisson's ratio": 0.252, "elastic constant C₁₁": 498, "elastic constant C₁₂": 214, "elastic constant C₁₃": 214, "elastic constant C₃₃": 498, "elastic constant C₄₄": 218, "elastic constant C₆₆": 218}, "vCPU_hours": 0.96, "longest_run": "Our DFT code, HSEsol single point for the elastic constants (4 atoms, 686 k-points): 46 s on 16 vCPUs (AMD EPYC)", "notes_on_the_results": {"notes": ["With 686 k-points on the coarse mesh in place of 500, the bulk and shear moduli are 309 and 184 GPa, and single strains' stiffnesses move by up to 2%."]}}, {"method": "PBE0", "program": "our DFT code", "structure_from": "PBE0", "calculation": "small strains in a hybrid", "notes": ["Our DFT code strained the relaxed crystal in PBE0. Its stresses are corrected for a coarse k-mesh by runs of r²SCAN."], "caution": "Some of these results are doubtful; see the notes after them.", "values": {"bulk modulus": 290, "isotropic shear modulus": 176, "isotropic Young's modulus": 439, "isotropic Poisson's ratio": 0.247, "elastic constant C₁₁": 479, "elastic constant C₁₂": 195, "elastic constant C₁₃": 195, "elastic constant C₃₃": 479, "elastic constant C₄₄": 203, "elastic constant C₆₆": 203}, "vCPU_hours": 1.4, "longest_run": "Our DFT code, PBE0 single point for the elastic constants (4 atoms, 686 k-points): 79 s on 16 vCPUs (AMD EPYC)", "notes_on_the_results": {"notes": ["With 686 k-points on the coarse mesh in place of 500, the bulk and shear moduli are 290 and 180 GPa, and single strains' stiffnesses move by up to 6%."]}}, {"method": "r²SCAN0", "program": "our DFT code", "structure_from": "r²SCAN0", "calculation": "small strains in a hybrid", "notes": ["Our DFT code strained the relaxed crystal in r²SCAN0. Its stresses are corrected for a coarse k-mesh by runs of r²SCAN."], "caution": "Some of these results are doubtful; see the notes after them.", "values": {"bulk modulus": 304, "isotropic shear modulus": 183, "isotropic Young's modulus": 457, "isotropic Poisson's ratio": 0.249, "elastic constant C₁₁": 501, "elastic constant C₁₂": 205, "elastic constant C₁₃": 205, "elastic constant C₃₃": 501, "elastic constant C₄₄": 211, "elastic constant C₆₆": 211}, "vCPU_hours": 2.2, "longest_run": "Our DFT code, r²SCAN0 relaxation in a fixed cell for the elastic constants (4 atoms, 500 k-points, 1 step): 2.9 min on 16 vCPUs (Intel Xeon)", "notes_on_the_results": {"notes": ["With 686 k-points on the coarse mesh in place of 500, the bulk and shear moduli are 304 and 187 GPa, and single strains' stiffnesses move by up to 6%."]}}, {"method": "r²SCANh", "program": "our DFT code", "structure_from": "r²SCANh", "calculation": "small strains in a hybrid", "notes": ["Our DFT code strained the relaxed crystal in r²SCANh. Its stresses are corrected for a coarse k-mesh by runs of r²SCAN."], "caution": "Some of these results are doubtful; see the notes after them.", "values": {"bulk modulus": 286, "isotropic shear modulus": 168, "isotropic Young's modulus": 422, "isotropic Poisson's ratio": 0.254, "elastic constant C₁₁": 457, "elastic constant C₁₂": 200, "elastic constant C₁₃": 200, "elastic constant C₃₃": 457, "elastic constant C₄₄": 202, "elastic constant C₆₆": 202}, "vCPU_hours": 1.6, "longest_run": "Our DFT code, r²SCANh relaxation in a fixed cell for the elastic constants (4 atoms, 500 k-points, 1 step): 92 s on 16 vCPUs (Intel Xeon)", "notes_on_the_results": {"notes": ["With 686 k-points on the coarse mesh in place of 500, the bulk and shear moduli are 286 and 170 GPa, and single strains' stiffnesses move by up to 2%."]}}]}, "notes_on_the_results": {"notes_on_several_methods": [{"methods": ["B3LYP", "HSE06", "HSE06+D3", "HSEsol", "PBE0", "r²SCAN0", "r²SCANh"], "note": "r²SCAN has next to no gap there, so that correction is rough."}]}}